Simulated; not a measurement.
{"formula": "La2Pt3CuSi4", "space_group": "P-4m2", "property": "electric field gradients and quadrupole couplings", "method": {"name": "r²SCAN", "program": "dft", "known_error": "These runs use's own PAW data, which differ from the ground state's."}, "notes": ["The gradients are for atoms at rest. Vzz is the tensor's principal value of largest size. A coupling is the size of eQVzz/h, for the isotope's tabulated quadrupole moment Q (Stone, IAEA, INDC(NDS)-0833, 2021). A site's number counts its element's sites in the structure's order.", "Spin–orbit coupling is left out, which can move the gradients at and beside Pt. In our tests it moved some heavy elements' by next to nothing, and Bi's in Bi₂Se₃ by over half."], "caution": "Some of these results are doubtful; see the notes after them.", "values": {"sites": {"La": {"Vzz_1e21_V_per_m2": 4.74, "asymmetry": 0.58, "isotope": "139La", "quadrupole_coupling_size_MHz": 23.6, "highest_NQR_line_MHz": 4.88}, "Pt1": {"Vzz_1e21_V_per_m2": -7.04, "asymmetry": 0.0, "Vzz_axis": "along c"}, "Pt2": {"Vzz_1e21_V_per_m2": -2.03, "asymmetry": 0.45, "Vzz_axis": "at right angles to c"}, "Cu": {"Vzz_1e21_V_per_m2": -0.67, "asymmetry": 0.0, "isotope": "63Cu", "quadrupole_coupling_size_MHz": 3.59, "highest_NQR_line_MHz": 1.79}, "Si1": {"Vzz_1e21_V_per_m2": -2.96, "asymmetry": 0.0}, "Si2": {"Vzz_1e21_V_per_m2": -2.83, "asymmetry": 0.0}, "Si3": {"Vzz_1e21_V_per_m2": 0.77, "asymmetry": 0.62}}}, "structure": {"cell": {"a": 4.272, "c": 9.897}, "sites": [["La", "2g", 0, 0.5, 0.2507], ["Pt", "1a", 0, 0, 0], ["Pt", "2g", 0, 0.5, 0.6199], ["Cu", "1b", 0.5, 0.5, 0], ["Si", "1c", 0.5, 0.5, 0.5], ["Si", "1d", 0, 0, 0.5], ["Si", "2g", 0, 0.5, 0.8714]], "relaxed_in": "r²SCAN", "starting_structure": "a calculated one from the Alexandria database"}, "ground_state": {"method": "r²SCAN", "program": "dft", "energy_above_hull_meV_per_atom": 0, "magnetic_order": "none"}, "notes_on_the_results": {"notes": ["At Pt2, a coarser mesh of k-points changes the gradient by 9%.", "By Löwdin's projections in the DFT code, Pt1's d orbitals hold 8.98 electrons, and dxy + dx²−y² − (dxz + dyz)/2 − dz² is +0.01, with z along the axis of Vzz; Pt2's d orbitals hold 8.90 electrons, and dxy + dx²−y² − (dxz + dyz)/2 − dz² is +0.03, with z along the axis of Vzz. These counts move charge from anions to cations, so they compare only between sites with like neighbours, and to about 0.03 electron. A positive imbalance makes Vzz more positive, but uneven p orbitals, which aren't counted, often outweigh it.", "The gradient at Pt1 and Pt2 is what is left of large parts that cancel.", "At La, Cu, Si1, Si2 and Si3, a coarser mesh of k-points may change the gradient by up to a quarter, or by 0.04 × 10²¹ V/m² where it is small.", "We haven't compared a gradient at Pt1 and Pt2 with measurement, so the known error doesn't cover it."]}, "run_times": {"this_property": ["r²SCAN single point with electric field gradients (10 atoms, 2,250 k-points): 99 s on 4 vCPUs (Intel Xeon).", "r²SCAN single point with electric field gradients on a coarser k-mesh as a check (10 atoms, 1,024 k-points): 83 s on 4 vCPUs (Intel Xeon).", "r²SCAN single point (10 atoms, 486 k-points): 37 s on 4 vCPUs (AMD EPYC).", "Together these used 15 vCPU-minutes."]}}